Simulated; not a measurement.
{"formula": "AgSbF6", "space_group": "Ia-3", "property": "phonon spectrum", "method": {"name": "harmonic phonons by finite displacements in r²SCAN", "program": "Our DFT code for the forces and phonopy 4.13 for the interpolation, with our own scripts for the force constants and sums", "known_error": "In our tests of r²SCAN, 11 of 136 crystals with a measured structure had an imaginary mode, and in 7 crystals whose lowest mode was at 20i to 73i cm⁻¹, VASP's lay within 9 cm⁻¹ of it."}, "notes": ["The force constants are from frozen waves at 3 distinct wavevectors, on a superlattice that is at least 16 Å across.", "The LO–TO splitting is from Born charges and ε∞ found by perturbation theory in our DFT code with r²SCAN.", "The optical frequencies at Γ are without the shift of the longitudinal modes.", "The zone's boundary is listed only where a wave doubles the cell.", "The dispersion's lines are in the reciprocal axes of the conventional cell, and run from Γ up to the wave that doubles the primitive cell. A point with * is interpolated, which is least sure for the lowest branches, and can make a real mode imaginary. At ζ = 0 the longitudinal modes have their shift for that direction. Only the lowest and the highest modes are listed, and … stands for the rest.", "A negative frequency is an imaginary one.", "The values leave out spin–orbit coupling.", "The remaining notes are on the crystal's structure and ground state.", "r²SCAN puts Cu's and Ag's filled d levels too high, so such a compound's gap is typically 1 to 2 eV too narrow, and can close.", "With spin–orbit coupling a gap in r²SCAN is usually too narrow, so it needn't be nearer the real one than the gap without."], "caution": "Some of these results are doubtful; see the notes after them.", "values": {"has_imaginary_modes": true, "most_imaginary_frequency_cm-1": -17, "most_imaginary_at": "Γ", "highest_frequency_cm-1": 674, "optical_frequencies_at_gamma_cm-1": [-17, -17, -17, 30, 49, 49, 57, 57, 57, 68, 68, 68, 83, 84, 84, 84, 85, 85, 85, 93, 93, 93, 96, 96, 108, 108, 108, 109, 117, 117, 117, 123, 123, 168, 168, 168, 185, 185, 185, 192, 193, 193, 193, 196, 196, 246, 246, 246, 248, 248, 248, 260, 260, 260, 269, 269, 269, 274, 275, 275, 275, 286, 286, 289, 289, 296, 296, 296, 298, 537, 537, 537, 543, 543, 580, 580, 580, 611, 611, 611, 614, 614, 614, 616, 625, 625, 625, 633, 638, 638, 638, 638, 638], "highest_longitudinal_frequency_at_gamma_cm-1": 674, "frequencies_at_zone_boundary_cm-1": {"H": [18, 29, 34, 34, 34, 50, 50, 50, 56, 56, 63, 63, 63, 65, 65, 77, 85, 85, 85, 87, 87, 87, 95, 95, 95, 98, 98, 98, 114, 114, 117, 117, 117, 123, 123, 123, 169, 175, 175, 175, 177, 177, 191, 191, 191, 194, 194, 194, 243, 243, 245, 245, 254, 254, 254, 267, 267, 267, 270, 272, 274, 274, 274, 285, 285, 285, 286, 286, 286, 302, 302, 302, 543, 543, 543, 552, 552, 562, 562, 562, 611, 611, 611, 615, 615, 615, 615, 615, 615, 622, 622, 622, 636, 674, 674, 674], "N": [18, 18, 21, 21, 38, 38, 45, 45, 59, 59, 61, 61, 67, 67, 76, 76, 80, 80, 85, 85, 89, 89, 90, 90, 95, 95, 100, 100, 113, 113, 115, 115, 116, 116, 120, 120, 173, 173, 180, 180, 185, 185, 186, 186, 190, 190, 193, 193, 246, 246, 248, 248, 252, 252, 259, 259, 270, 270, 272, 272, 279, 279, 282, 282, 283, 283, 286, 286, 294, 294, 299, 299, 543, 543, 547, 547, 556, 556, 562, 562, 611, 611, 614, 614, 616, 616, 623, 623, 627, 627, 632, 632, 645, 645, 661, 661]}, "dispersion_cm-1": {"(ζ, 0, 0)": {"ζ = 0": [-17, -17, 0, 0, 0, 8, 30, 49, 49, 57, 57, 58, 68, 68, 68, 83, 84, 84, 84, 85, 85, 85, 93, 93, 96, 96, 103, "…", 633, 637, 638, 638, 638, 638, 674], "ζ = 1/2*": [14, 21, 22, 24, 30, 32, 48, 55, 55, 58, 60, 60, 62, 68, 70, "…", 630, 630, 636, 657, 657, 674], "ζ = 1": [18, 29, 34, 34, 34, 49, 49, 49, 56, 56, 63, 63, 63, 65, 65, 77, 85, 85, 85, 87, 87, 87, 95, 95, 95, 98, 98, 98, 114, 114, 117, 117, 117, 123, 123, 123, "…", 615, 615, 615, 615, 615, 615, 622, 622, 622, 636, 674, 674, 674]}, "(ζ, ζ, 0)": {"ζ = 0": [-17, -17, 0, 0, 0, 8, 30, 49, 49, 57, 57, 58, 68, 68, 68, 83, 84, 84, 84, 85, 85, 85, 93, 93, 96, 96, 103, "…", 633, 637, 638, 638, 638, 638, 674], "ζ = 1/4*": [2, 8, 15, 17, 22, 32, 36, 50, 54, 56, 60, 61, 64, 64, 69, "…", 636, 640, 642, 647, 670], "ζ = 1/2": [18, 18, 21, 21, 38, 38, 45, 45, 59, 59, 61, 61, 67, 67, 76, 76, 80, 80, 85, 85, 89, 89, 90, 90, 95, 95, 100, 100, 113, 113, "…", 623, 623, 627, 627, 632, 632, 645, 645, 661, 661]}, "(ζ, ζ, ζ)": {"ζ = 0": [-17, -17, 0, 0, 0, 8, 30, 49, 49, 57, 57, 58, 68, 68, 68, 83, 84, 84, 84, 85, 85, 85, 93, 93, 96, 96, 103, "…", 633, 637, 638, 638, 638, 638, 674], "ζ = 1/2*": [23, 23, 23, 23, 49, 49, 49, 49, 51, 51, 51, 51, 75, 75, 75, 75, 82, 82, 82, 82, 89, 89, 89, 89, 101, 101, 101, 101, 107, 107, 107, 107, 119, 119, 119, 119, 179, 179, 179, 179, 187, 187, 187, 187, 189, 189, 189, 189, 247, 247, 247, 247, 256, 256, 256, 256, 271, 271, 271, 271, "…", 556, 556, 556, 556, 612, 612, 612, 612, 624, 624, 624, 624, 628, 628, 628, 628, 651, 651, 651, 651], "ζ = 1": [18, 29, 34, 34, 34, 49, 49, 49, 56, 56, 63, 63, 63, 65, 65, 77, 85, 85, 85, 87, 87, 87, 95, 95, 95, 98, 98, 98, 114, 114, 117, 117, 117, 123, 123, 123, "…", 615, 615, 615, 615, 615, 615, 622, 622, 622, 636, 674, 674, 674]}}, "density_of_states": {"bin_width_cm-1": 40, "percent_of_modes": [6, 12, 18, 2, 12, 0, 15, 10, 0, 0, 0, 0, 0, 6, 2, 13, 3], "percent_imaginary": 0.1}, "mean_frequency_cm-1": null, "zero_point_energy_meV_per_atom": null, "vibrational_entropy_J_per_K_mol_atoms": null, "isochoric_heat_capacity_J_per_K_mol_atoms": null}, "structure": {"cell": {"a": 9.72}, "sites": [["Ag", "8a", 0, 0, 0], ["Sb", "8b", 0.25, 0.25, 0.25], ["F", "48e", 0.1039, 0.1361, 0.3118]], "relaxed_in": "r²SCAN", "starting_structure": "a measured one from the Crystallography Open Database"}, "ground_state": {"method": "r²SCAN", "program": "our DFT code", "energy_above_hull_meV_per_atom": 0, "magnetic_order": "none"}, "notes_on_the_results": {"notes": ["There are imaginary modes at 1 of the 3 wavevectors that were calculated. The lowest calculated mode is 17i cm⁻¹ at Γ. It has 64% of its kinetic energy on Ag, 18% on Sb and 18% on F. Ag moves furthest. So the crystal would probably distort at 0 K, unless zero-point motion prevents it. Heat can make such a structure stable, which harmonic phonons can't show.", "The sums over the modes don't count as values, since they need every mode to be real. With every imaginary mode, which is 0.1% of all, taken as a real one of the same size, the sums over the zone give a mean frequency of 271 cm⁻¹, a zero-point energy of 50.4 meV per atom, and at 298 K an entropy of 29.8 and a heat capacity of 20.8 J/(K·mol of atoms). The lowest gap in the spectrum runs from 125 to 168 cm⁻¹.", "The remaining notes are on the crystal's structure and ground state.", "Learned potentials relaxed some other structures of this formula and put them higher, and DFT didn't calculate them, so one may still be lower.", "The ground state's band edges weren't searched for again with spin–orbit coupling, so its gap with that may be too wide."]}, "run_times": {"this_property": ["Our DFT code, r²SCAN single point (32 atoms, 4×4×4 k-mesh): 17 s on 4 vCPUs (AMD EPYC).", "Our DFT code, r²SCAN single point, 40 runs: from 26 s (32 atoms, 4×4×4 k-mesh) to 80 s (64 atoms, 32 k-points) on 16 vCPUs (AMD EPYC), summing to 33 min.", "Our DFT code, r²SCAN DFPT permittivity and Born charges with their ground state (32 atoms, 32 k-points, further k-points of its own for the field's response): 36 s on 16 vCPUs (AMD EPYC).", "phonopy, phonon spectrum and thermal properties from given force constants (32 atoms): 9 s on 4 vCPUs (Intel Xeon).", "phonopy, phonon density of states from given force constants (32 atoms): 2 s on 4 vCPUs (Intel Xeon).", "phonopy, phonon dispersion from given force constants (32 atoms): 2 s on 4 vCPUs (Intel Xeon).", "Together these used 9.1 vCPU-hours."]}}